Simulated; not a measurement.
{"formula": "LiYbAlCl6", "space_group": "P-31c", "property": "relaxed structure and formation energy", "method": {"name": "r²SCAN", "program": "our DFT code", "known_error": "On oxides and halides in our tests, it missed measured formation enthalpies by 0.07 eV per atom and volumes by 1% on average. Its competing phases and elements may have used any of our builds. Put on one zero, their energies agreed within 0.13 meV per atom in nine of ten, but about one magnetic run in fifty ended in another state."}, "notes": ["A learned potential took the relaxation's first steps, and DFT finished it. No distortion of lower symmetry was looked for, except any that an order of spins or orbitals brings, so the crystal may be unstable against one.", "The values with spin–orbit coupling rest on a further run, with no atom moved. All the others leave it out. In our tests on six compounds, our DFT code and VASP differed by 0.01 eV per atom on average in the coupling's effect on the formation energy.", "The hull is built from a list of measured and predicted phases of these elements, in the same method. Most of those were relaxed by a learned potential and then loosely by DFT, which in a few left the potential's cell as it was.", "The formation energy is relative to bcc Li, fcc Yb, fcc Al and Cl₂ molecules.", "Our list of phases has no other structure of this formula, so none was compared.", "r²SCAN binds trivalent Yb too weakly, by about 0.6 eV for each Yb atom beyond its usual error, and divalent YbCl₂ by 0.4, in our tests against measurement.", "With spin–orbit coupling a gap in r²SCAN is usually too narrow, so it needn't be nearer the real one than the gap without."], "values": {"formation_energy_eV_per_atom": -2.105, "energy_above_hull_meV_per_atom": 58, "cohesive_energy_eV_per_atom": 3.77, "band_gap_eV": 1.09, "gap_is_direct": true, "least_direct_gap_eV": 1.09, "density_g_per_cm3": 3.46, "volume_Å3_per_atom": 22.36, "magnetic_order": "none", "formation_energy_with_spin_orbit_eV_per_atom": -2.091, "band_gap_with_spin_orbit_eV": 0.58, "least_direct_gap_with_spin_orbit_eV": 0.58, "dimensions_of_bonding": 3, "is_polar": false, "nearest_neighbours_Å": {"Al–Cl": 2.34, "Li–Cl": 2.52, "Yb–Cl": 2.76}, "neighbours": {"Li": "6 Cl at 2.52 Å [LiCl₆ octahedron, angles 80 to 94°]", "Yb": "6 Cl at 2.76 Å [YbCl₆ octahedron]", "Al": "6 Cl at 2.34 Å [AlCl₆ octahedron]", "Cl": "1 Al at 2.34 Å, 1 Li at 2.52 Å and 1 Yb at 2.76 Å"}, "shortest_distances_of_other_pairs_Å": {"Li–Al": 3.63}, "lowest_mixture_of_other_formulas": [{"formula": "LiAlCl4", "space_group": "Pna2_1", "share_of_atoms": 0.63, "formation_energy_eV_per_atom": -1.908, "structure_is_by_analogy": true}, {"formula": "Yb6Cl13", "space_group": "C2/c", "share_of_atoms": 0.352, "formation_energy_eV_per_atom": -2.658, "structure_is_from": "the Materials Project"}, {"formula": "LiCl", "space_group": "Fm-3m", "share_of_atoms": 0.012, "formation_energy_eV_per_atom": -2.071, "structure_is_from": "the Materials Project"}, {"formula": "Al", "share_of_atoms": 0.006}], "energy_above_that_mixture_meV_per_atom": 58}, "structure": {"cell": {"a": 6.287, "c": 11.758}, "sites": [["Li", "2c", "1/3", "2/3", 0.25], ["Yb", "2b", 0, 0, 0], ["Al", "2d", "2/3", "1/3", 0.25], ["Cl", "12i", 0.0227, 0.3684, 0.6358]], "relaxed_in": "r²SCAN", "before_relaxation": {"source": "a calculated one from the Open Quantum Materials Database", "space_group": "P-31c", "cell": {"a": 6.259, "c": 11.636}, "sites": [["Li", "2c", "1/3", "2/3", 0.25], ["Yb", "2b", 0, 0, 0], ["Al", "2d", "2/3", "1/3", 0.25], ["Cl", "12i", 0.0217, 0.3677, 0.6343]]}}, "notes_on_the_results": {"notes": ["Through its 6 Cl, Li shares edges with 3 Al, and corners with 6 Yb. Through its 6 Cl, Yb shares corners with 6 Li and 6 Al. Through its 6 Cl, Al shares edges with 3 Li, and corners with 6 Yb.", "The LiAlCl₄ in the mixture lies 3 meV per atom below a measured form, which is in space group P2_1/c (COD 1004036).", "No moments survive from a start with parallel spins.", "The band gap is direct, at M. The valence bands are as high at Γ, to within 0.01 eV. r²SCAN puts ytterbium's filled 4f states too high, so the real gap may be much wider than r²SCAN's."]}, "run_times": {"relaxation_and_ground_state": ["The learned potential PET-MAD, first guess at the structure, which DFT may not use (18 atoms): 16 s on 4 vCPUs (AMD EPYC).", "Our DFT code, r²SCAN single point, 3 runs (18 atoms): from 13 s (32 k-points) to 31 s (144 k-points) on 4 vCPUs (Intel Xeon), summing to 65 s.", "Our DFT code, r²SCAN relaxation (18 atoms, 32 k-points, 5 steps): 29 s on 4 vCPUs (Intel Xeon).", "Our DFT code, r²SCAN single point with band energies, 2 runs (18 atoms, 32 k-points): 4 s (bands at 34 k-points) and 9 s (bands at 38 k-points) on 16 vCPUs.", "Our DFT code, r²SCAN+SOC single point with band energies, 2 runs (18 atoms, 32 k-points): 7 s (bands at 9 k-points) and 16 s (with a search for the band edges over many further k-points) on 16 vCPUs.", "Together these used 17 vCPU-minutes."]}}